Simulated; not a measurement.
{"what": "the N 1s, Hf 4f, Ti 2p and O 1s XPS lines at a defect", "defect": "N in place of O", "place": "1.4 Å from the electrode's outer plane at interface 2", "stack": "orthorhombic Hf₀.₅Zr₀.₅O₂ between TiN(111) electrodes", "series": ["XPS lines: Impurities in place of O at interface 2, in a stack of orthorhombic Hf₀.₅Zr₀.₅O₂ between TiN(111) electrodes, by the element", "XPS lines: N in place of O at the interface, for orthorhombic Hf₀.₅Zr₀.₅O₂ between electrodes, by the electrode"], "model": "The clean cell has 356 atoms and an area of 160 Å², with sides of 15.2 and 10.5 Å. It repeats the electrode and the oxide with no vacuum, so it's a shorted capacitor with two interfaces, whose outer planes of metal are 17.9 Å apart. The electrode is 7 atomic planes of rock-salt TiN(111), ending in Ti. It's strained by +1.6% and +1.3% in the plane, to fit the oxide, which has r²SCAN's lattice. The oxide has its exact formula, with no further oxygen for the electrode. Its interior is polarised across the layers, from interface 2 towards interface 1, and its planes of Hf and Zr alternate. From interface 1 to 2, its planes of 12 cations have 12, 24, 24, 24, 24, 24 and 12 O atoms before, between and after them. The learned potential PET-MAD annealed its faces from 2200 K, with springs that kept the electrode whole and the layers from mixing. r²SCAN took the lowest of 3 such stacks, tried 28 local disturbances on it (none of the last round lowered it by over 0.06 eV), and relaxed its atoms and period. It is one model, and a real interface has many structures.", "method": "XPS binding energies by ΔSCF in VASP 6.6.1, with plane waves to 420 eV and PAW potentials, in the meta-GGA r²SCAN, the meta-GGA LAK and the GGA PBEsol, each self-consistent. A binding energy is the total energy with one core electron taken from one atom, less the ground state's, with the atoms held. The valence electrons relax about the hole. The hole is spherical and has no spin, and the other core electrons are frozen, so there are no multiplets, spin–orbit splittings, satellites or widths. The structures were relaxed beforehand in our DFT code's r²SCAN. The runs have the one k-point (¼, ¼, 0), 0.2 eV of Gaussian smearing and no spin. The electron goes to the Fermi level, so the cell stays neutral. The hole's periodic images are removed by this study's own model of a Gaussian charge between grounded plates, with the oxide's calculated optical permittivity. The metal's electrons screen the hole, partly on its own atom, whose gain is counted in the bands within about 1 eV of the Fermi level. Holes are made only in the metal and within about 5.5 Å of it, since in so small a cell a further one and its images can pull the oxide's conduction band down to the Fermi level. The defect has the lowest form that a search found near its site, from starts that were built by rule or proposed by learned potentials. It's named as it was built, and its bonds show what it became. Only a few of the added and near atoms have a hole. Most near ones were picked for a bond to an added atom or for the largest change of their potential in our DFT code, so they aren't typical. The Fermi level sets its charge. Its own images are removed by that model too, with the static permittivity and a charge that is fitted to the far atoms' levels. The PAW files are Hf_sv_GW, N, O, Ti_sv and Zr_sv. Where mixing didn't settle, a run went on by direct minimisation, and any error from FEXCP is that first try's.", "known_errors": "Against measurements, this study's HSE06 values (r²SCAN's at metals) were off on average by 0.32 eV (28.4%) in 55 shifts of atoms at interfaces or defects (with the right sign in 50 of the 51 of 0.3 eV or more), 0.33 eV (12.1%) in 16 shifts between layers (with the right sign in 16 of the 16 of 0.3 eV or more) and 0.42 eV (42% of a typical shift of 1 eV) in 38 lines counted from another element's or from a metal's Fermi level. Our marks are 25% with nine right signs in ten for each of the first two groups, and 0.5 eV for the third. By those, the first misses. Without GeO₂'s values, whose miss led us to change Ge's PAW file, the first group was 0.29 eV (26.6%) off, and the first misses. 49 more measured values have no calculated one. A measured peak's assignment to a bonding is itself often inferred, and some were measured on another shell, as Ga's and Ge's 3d. Of the shifts in the first two groups, O's 12 were 0.50 eV (32.1%) off. As a test of the frozen core, HSE06's shifts between gas molecules were set against all-electron ΔSCF in PySCF: N 1s was, on average over 5 shifts, 0.07 eV (2%) off; Hf 4f was, on average over 3 shifts, 0.29 eV (21%) too large; Ti 2p was, in one shift, 0.29 eV (7%) too large; O 1s was, on average over 15 shifts, 0.02 eV (1%) off. The oxide's binding energies include this model's interface dipole, and are probably too high: against 18 measurements, such stacks' barriers for electrons in our DFT code's HSE06 were 0.8 eV off on average (25%) with oxidised interfaces and 1.3 eV (42%) with stoichiometric ones, mostly too low. In r²SCAN, in two stacks on Ru, a 4 × 4 mesh of k-points lowered the metal's line by 0.12 to 0.13 eV, which can be most of a metal atom's shift, and six of the oxide's by up to 0.06 eV (6% of a shift of 1 eV). In four stacks, twice the area moved eight of the oxide's lines by −0.07 to +0.12 eV. It raised most those whose hole draws part of an electron into the oxide, as happens where the barrier is low. ", "notes": ["No value is given where the hole and its periodic images pull an empty level of the oxide down to the Fermi level, and so draw electrons from the metal, which sudden photoemission need not do. That is so in r²SCAN, LAK and PBEsol for Hf196 in the clean stack, Hf192 in the clean stack, Hf189 in the clean stack, O173 in the clean stack and O317 in the clean stack, and in PBEsol for O317 with the defect.", "A hole within 3.5 Å of the metal can take much of an electron from it. Its value is then that of this well-screened state, which lies up to about 1 eV under the poorly screened one, may hold only part of the line's intensity, and doesn't count in a mean line. That is so in r²SCAN, LAK and PBEsol for Hf339 in the clean stack and Hf339 with the defect.", "With spin, our DFT code's r²SCAN gives some of the clean stack's atoms moments of up to 0.3 μB, which these runs lack."], "conventions": "A shift is positive where the binding energy is higher, and counts from a layer's mean line in the clean stack: N 1s and Ti 2p from that of the electrode and Hf 4f and O 1s from that of the orthorhombic Hf₀.₅Zr₀.₅O₂. A mean line is that of the layer's regular inner atoms, with their mean initial state and the mean screening of up to three of them. In the oxide they are those 3 to 5.5 Å from the metal, which screens them more than it would a thick film, and so unevenly that this zero is uncertain by a few tenths of an eV. A shift's initial-state part is that of the core's Kohn–Sham level in the ground state, and its final-state part is the rest, which comes from how the hole is screened. Each binding energy is calculated as a difference from the same line in a gas, and put on an absolute scale by the measured N 1s at 405.56 eV in NH₃ (as given in Huang, J. Chem. Theory Comput., 20, 7990, 2024), Ti 2p₃/₂ at 465.4 eV in TiCl₄ (as given in Kahk, Faraday Discuss., 236, 364, 2022) and O 1s at 539.9 eV in H₂O (as given in Huang, J. Chem. Theory Comput., 20, 7990, 2024). A shift uses no measured value. Bader charges are our DFT code's, in r²SCAN, without the hole. Atoms keep their numbers in the clean stack. A depth counts from the plane that divides two layers, which an interface's own atoms can lie on either side of. Added atoms follow the last. A change is an atom's binding energy with the defect, less its own in the clean stack. Places in Å count from the defect's centre, with z across the layers.", "mean_lines_of_the_clean_stack": [{"line": "Ti 2p", "layer": "electrode", "inner_atoms": 40, "of_which_a_hole_counts_in_the_mean": 1, "shift_eV": "the zero", "Ti 2p₃/₂ binding energy from the Fermi level, eV": {"r²SCAN": 455.11, "LAK": 454.98, "PBEsol": 455.56}, "standard_deviation_of_their_initial_state_shifts_in_PBEsol_eV": 0.06}, {"line": "N 1s", "layer": "electrode", "inner_atoms": 20, "of_which_a_hole_counts_in_the_mean": 1, "shift_eV": "the zero", "N 1s binding energy from the Fermi level, eV": {"r²SCAN": 397.06, "LAK": 396.99, "PBEsol": 397.32}, "standard_deviation_of_their_initial_state_shifts_in_PBEsol_eV": 0.02}, {"line": "Hf 4f", "layer": "orthorhombic Hf₀.₅Zr₀.₅O₂", "inner_atoms": 12, "of_which_a_hole_counts_in_the_mean": 0, "shift_eV": "the zero", "standard_deviation_of_their_initial_state_shifts_in_PBEsol_eV": 0.25}, {"line": "O 1s", "layer": "orthorhombic Hf₀.₅Zr₀.₅O₂", "inner_atoms": 48, "of_which_a_hole_counts_in_the_mean": 2, "shift_eV": "the zero", "O 1s binding energy from the Fermi level, eV": {"r²SCAN": 531.57, "LAK": 531.51, "PBEsol": 531.63}, "standard_deviation_of_their_initial_state_shifts_in_PBEsol_eV": 0.22, "part of the line that is screening by the other layers, in the continuum model, eV": -0.34}], "the_same_atoms_in_the_clean_stack": [{"atom": "Hf339", "place": "2.7 Å into the orthorhombic Hf₀.₅Zr₀.₅O₂ from the electrode's outer plane at interface 2", "bonds_angstrom": {"O326": 2.041, "O319": 2.152, "O325": 2.154, "O355": 2.159, "O315": 2.197, "O352": 2.44}, "bader_charge": 2.18, "Hf 4f binding energy from the Fermi level, less that of gaseous HfF₄ from the vacuum, eV": {"r²SCAN": -8.91, "LAK": -8.79, "PBEsol": -8.77}, "its_gain_of_electrons_with_the_hole_in_r²SCAN": 0.74}, {"atom": "Ti1", "place": "in the electrode's outer plane at interface 2", "bonds_angstrom": {"N23": 2.077, "O355": 2.078, "N39": 2.08, "N22": 2.11, "O352": 2.192}, "bader_charge": 1.56, "Ti 2p shift, eV": {"r²SCAN": -0.17, "LAK": -0.15, "PBEsol": -0.19}, "parts_of_PBEsol's_shift_eV": {"initial_state": -0.1, "final_state": -0.09}, "Ti 2p₃/₂ binding energy from the Fermi level, eV": {"r²SCAN": 454.94, "LAK": 454.83, "PBEsol": 455.37}}, {"atom": "O317", "place": "3.9 Å into the orthorhombic Hf₀.₅Zr₀.₅O₂ from the electrode's outer plane at interface 2", "bonds_angstrom": {"Zr301": 2.13, "Hf341": 2.139, "Hf340": 2.16, "Zr308": 2.364}, "bader_charge": -1.37}], "with_the_defect": [{"place": "1.4 Å outside the electrode's outer plane at interface 2", "new_bonds_angstrom": {"Ti1–N357": 2.08, "Ti17–N357": 2.27, "Ti20–N357": 2.09, "Hf339–N357": 2.14, "Hf341–N357": 2.3}, "atoms_with_a_hole": [{"atom": "N357", "which": "added", "place": "1.4 Å outside the electrode's outer plane at interface 2", "bonds_angstrom": {"Ti1": 2.078, "Ti20": 2.094, "Hf339": 2.139, "Ti17": 2.267, "Hf341": 2.296}, "bader_charge": -1.84, "N 1s shift, eV": {"r²SCAN": -0.2, "LAK": -0.23, "PBEsol": -0.2}, "parts_of_PBEsol's_shift_eV": {"initial_state": -0.27, "final_state": 0.07}, "N 1s binding energy from the Fermi level, eV": {"r²SCAN": 396.86, "LAK": 396.76, "PBEsol": 397.12}}, {"atom": "Hf339", "which": "bonded to the added N", "place": "2.7 Å into the orthorhombic Hf₀.₅Zr₀.₅O₂ from the electrode's outer plane at interface 2", "bonds_angstrom": {"O326": 2.068, "O319": 2.126, "N357": 2.139, "O325": 2.151, "O315": 2.235, "O352": 2.563}, "bader_charge": 2.19, "Hf 4f binding energy from the Fermi level, less that of gaseous HfF₄ from the vacuum, eV": {"r²SCAN": -9.1, "LAK": -8.98, "PBEsol": -8.96}, "its_gain_of_electrons_with_the_hole_in_r²SCAN": 0.66, "change_eV": {"r²SCAN": -0.19, "LAK": -0.18, "PBEsol": -0.19}, "parts_of_PBEsol's_change_eV": {"initial_state": -0.26, "final_state": 0.07}}, {"atom": "Ti1", "which": "bonded to the added N", "place": "in the electrode's outer plane at interface 2", "bonds_angstrom": {"N39": 2.067, "N357": 2.078, "N23": 2.108, "N22": 2.134, "O352": 2.194}, "bader_charge": 1.56, "Ti 2p shift, eV": {"r²SCAN": -0.17, "LAK": -0.14, "PBEsol": -0.21}, "parts_of_PBEsol's_shift_eV": {"initial_state": -0.17, "final_state": -0.04}, "Ti 2p₃/₂ binding energy from the Fermi level, eV": {"r²SCAN": 454.94, "LAK": 454.84, "PBEsol": 455.35}, "change_eV": {"r²SCAN": 0.0, "LAK": 0.01, "PBEsol": -0.02}, "parts_of_PBEsol's_change_eV": {"initial_state": -0.08, "final_state": 0.06}}, {"atom": "O317", "which": "3.3 Å from the defect's centre", "place": "3.9 Å into the orthorhombic Hf₀.₅Zr₀.₅O₂ from the electrode's outer plane at interface 2", "bonds_angstrom": {"Zr301": 2.14, "Hf341": 2.144, "Hf340": 2.152, "Zr308": 2.374}, "bader_charge": -1.37, "O 1s shift, eV": {"r²SCAN": 0.1, "LAK": 0.13}, "O 1s binding energy from the Fermi level, eV": {"r²SCAN": 531.67, "LAK": 531.63}, "its_gain_of_electrons_with_the_hole_in_r²SCAN": 0.0}], "near_atoms_angstrom": {"N357": [0.0, 0.0, 0.0], "Ti1": [1.29, 0.93, 1.34], "Ti20": [-0.21, -1.64, 1.28], "Hf339": [-0.57, 1.56, -1.34], "Ti17": [-1.65, 0.82, 1.32], "Hf341": [1.65, -0.96, -1.27], "O319": [0.8, 0.53, -2.6], "O325": [-1.69, -0.01, -2.29], "O354": [1.21, -2.63, 0.04], "N22": [1.29, -0.86, 2.51], "O352": [1.25, 2.71, 0.06], "N39": [-0.21, 1.78, 2.48], "N38": [-1.73, -0.87, 2.46], "O317": [0.35, -2.1, -2.53], "Ti4": [2.8, -1.78, 1.44], "Hf337": [-3.17, -1.04, -1.43], "Ti60": [-0.21, 0.01, 3.69]}, "PBEsol's initial-state changes of the near atoms' lines, with no hole, eV": {"Ti1 2p": -0.08, "Ti20 2p": -0.06, "Hf339 4f": -0.26, "Ti17 2p": -0.04, "Hf341 4f": -0.22, "O319 1s": 0.0, "O325 1s": -0.02, "O354 1s": -0.02, "N22 1s": -0.02, "O352 1s": -0.07, "N39 1s": -0.02, "N38 1s": -0.02, "O317 1s": -0.04, "Ti4 2p": 0.02, "Hf337 4f": 0.02, "Ti60 2p": 0.02}}], "agreement_of_the_functionals_on_the_changes": {"margin": 0.1, "all methods": {"on_each_atom's_sign": {"agree": 1, "disagree": 0, "too_close_to_tell": 1}, "on_each_pair's_order": {"agree": 1, "disagree": 0}}, "LAK against r²SCAN": {"on_each_atom's_sign": {"agree": 1, "disagree": 0, "too_close_to_tell": 1}, "on_each_pair's_order": {"agree": 1, "disagree": 0}, "mean_difference": 0.01, "mean_absolute_difference_as_percent_of_the_mean_size": null, "mean_absolute_difference_in_changes_between_atoms_as_percent_of_their_mean_size": 0.0}, "PBEsol against r²SCAN": {"on_each_atom's_sign": {"agree": 1, "disagree": 0, "too_close_to_tell": 1}, "on_each_pair's_order": {"agree": 1, "disagree": 0}, "mean_difference": -0.01, "mean_absolute_difference_as_percent_of_the_mean_size": null, "mean_absolute_difference_in_changes_between_atoms_as_percent_of_their_mean_size": 10.5}}, "median minutes for one hole on 32 CPUs, with each functional starting from the last one's orbitals": {"PBEsol": 22.3, "r²SCAN": 17.9, "LAK": 25.1}, "run_times": ["single points of the ground state in VASP, in PBEsol, then r²SCAN, then LAK, 2 runs (356 atoms): 5,286 to 6,311 s each on 32 vCPUs (AMD EPYC).", "single points with a core hole in VASP, in PBEsol, then r²SCAN, then LAK, 15 runs (356 atoms): 2,870 to 5,747 s each on 32 vCPUs (AMD EPYC, Intel Xeon)."]}